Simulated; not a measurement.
{"formula": "SrAl2S4", "space_group": "Cccm", "property": "surface energy and band edges", "of": {"face": "(0 2 3)", "terminations": ["S (out of AlS), with S at 0.48 Å, Al (out of AlS) at 1.36 Å and AlS at 1.47 Å beneath it as cut", "S (out of AlS), with S at 0.48 Å, Sr at 0.69 Å, Al (out of AlS) at 1.36 Å and AlS at 1.48 Å beneath it as cut"]}, "method": {"name": "r²SCAN on a slab", "program": "dft"}, "notes": ["The cut isn't flat, but goes round some atoms.", "The cut breaks 10.6 Sr–S (3.13 to 3.17 Å) bonds per nm², for the two new faces together.", "The slab's two sides differ, so its energy and stress are their means, and any pair of numbers is in the order of the terminations.", "The slab is bare and stoichiometric. A learned potential (PET-OMat) chose its cut.", "The remaining notes are on the crystal's structure and ground state.", "A real form can lie above another if it is made at high pressure or temperature. DFT can also misrank two forms, as r²SCAN puts rutile above anatase, and hcp Co above bcc.", "The gap in r²SCAN is typically 20 to 30% too narrow, by our tests."], "caution": "Some of these results are doubtful; see the notes after them.", "structure": {"cell": {"a": 5.936, "b": 10.555, "c": 10.584}, "sites": [["Sr", "4a", 0, 0, 0.25], ["Al", "8l", 0.001, 0.2606, 0], ["S", "8k", 0.25, 0.25, 0.1614], ["S", "8l", 0.2337, 0.911, 0]], "relaxed_in": "r²SCAN", "starting_structure": "a calculated one from the Materials Project", "slab": {"atoms": 84, "thickness_A": 17.6, "surface_cell": {"a": 5.94, "b": 19.27, "gamma": 81.1}}}, "values": {"mean_surface_energy_J_per_m2": null, "ionisation_energy_eV": null, "electron_affinity_eV": null}, "ground_state": {"method": "r²SCAN", "program": "dft", "energy_above_hull_meV_per_atom": 9, "magnetic_order": "none"}, "notes_on_the_results": {"notes": ["As cut, the slab has an electric field inside, from a polar cut or from charge that passes between its sides, and it wasn't relaxed. Another termination of this face needn't have one. Such a field tilts a slab's levels, and makes its energy depend on its thickness. So its figures are unreliable, and none is given as a value.", "The remaining notes are on the crystal's structure and ground state.", "The crystal lies 9 meV per atom above another structure of this formula, one from the Materials Project in space group Fddd."], "on_the_method": {"known_error": "None applies, since it gives no value."}}, "run_times": {"this_property": ["The learned potential PET-OMat, first guess at the structure, which DFT may not use (14 atoms): 8 s on 4 vCPUs (AMD EPYC).", "The learned potential PET-OMat, screening and relaxations of candidate slabs, 3 runs (at most 128 atoms): from 83 s (1 face) to 6.7 min (12 faces) on 16 vCPUs (AMD EPYC), summing to 12 min.", "r²SCAN relaxation in a fixed cell, 6 runs (cell with vacuum): from 21 s (42 atoms, 6 k-points, 4 steps) to 54 s (84 atoms, 3 k-points, 7 steps) on 16 vCPUs (AMD EPYC), summing to 3.8 min.", "r²SCAN single point, 11 runs: from 14 s (56 atoms, 3 k-points, cell with vacuum) to 4.0 min (84 atoms, 30 k-points, cell with vacuum) on 16 vCPUs, summing to 10 min.", "r²SCAN single point, 4 runs: from 12 s (14 atoms, 56 k-points) to 27 s (42 atoms, 3 k-points, cell with vacuum) on 4 vCPUs (AMD EPYC), summing to 86 s.", "r²SCAN single point with band energies, 3 runs (cell with vacuum): from 79 s (70 atoms, 8 k-points, bands at 18 k-points) to 2.0 min (84 atoms, 8 k-points, bands at 14 k-points) on 16 vCPUs (AMD EPYC), summing to 4.7 min.", "r²SCAN single point with band energies (14 atoms, 24 k-points, bands at 1 k-point): 7 s on 4 vCPUs (AMD EPYC).", "HSE06 single point with band energies (14 atoms, 24 k-points, bands at 5 k-points): 11 s on 16 vCPUs (AMD EPYC).", "HSE06 single point, 3 runs (cell with vacuum): from 52 s (42 atoms, 3 k-points) to 1.7 min (56 atoms, 3 k-points) on 16 vCPUs (AMD EPYC), summing to 4.2 min.", "Together these used 9.5 vCPU-hours.", "These runs were for 4 cuts of its faces together."]}}